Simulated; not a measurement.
{"formula": "SrScAu", "space_group": "P4/nmm", "property": "relaxed structure and formation energy", "method": {"name": "r²SCAN", "program": "our DFT code", "known_error": "On alloys and other crystals with few anions or none in our tests, it missed measured formation enthalpies by 0.05 eV per atom and volumes by 1.5% on average. Its competing phases and elements may have used any of our builds. Put on one zero, their energies agreed within 0.13 meV per atom in nine of ten, but about one magnetic run in fifty ended in another state."}, "notes": ["A learned potential took the relaxation's first steps, and DFT finished it. No distortion of lower symmetry was looked for, except any that an order of spins or orbitals brings, so the crystal may be unstable against one.", "The values with spin–orbit coupling rest on a further run, with no atom moved and the spins started along c. All the others leave it out. In our tests on six compounds, our DFT code and VASP differed by 0.01 eV per atom on average in the coupling's effect on the formation energy.", "The hull is built from a list of measured and predicted phases of these elements, in the same method. Most of those were relaxed by a learned potential and then loosely by DFT, which in a few left the potential's cell as it was.", "In our tests the cohesive energies of 22 transition metals missed by 0.4 eV per atom on average, and a compound carries its elements' errors in proportion.", "The states at the Fermi level are averaged over about 0.1 eV.", "The formation energy is relative to fcc Sr (ferromagnetic in r²SCAN, unlike the real metal; the moments lower that metal by about 8 meV per Sr atom), hcp Sc (ferromagnetic in r²SCAN, unlike the real metal; the moments lower that metal by about 40 meV per Sc atom) and fcc Au.", "Our list of phases has no other structure of this formula, so none was compared."], "caution": "Some of these results are doubtful; see the notes after them.", "structure": {"origin_choice": 2, "cell": {"a": 4.734, "c": 7.656}, "sites": [["Sr", "2c", 0.25, 0.25, 0.3637], ["Sc", "2a", 0.75, 0.25, 0], ["Au", "2c", 0.25, 0.25, 0.8053]], "relaxed_in": "r²SCAN", "before_relaxation": {"source": "a calculated one from the Alexandria database", "space_group": "P4/nmm", "origin_choice": 2, "cell": {"a": 4.743, "c": 7.727}, "sites": [["Sr", "2c", 0.25, 0.25, 0.3605], ["Sc", "2a", 0.75, 0.25, 0], ["Au", "2c", 0.25, 0.25, 0.8028]]}}, "values": {"formation_energy_eV_per_atom": -0.586, "energy_above_hull_meV_per_atom": 67, "cohesive_energy_eV_per_atom": 3.67, "band_gap_eV": 0.0, "states_at_fermi_level_per_eV_per_atom": 1.14, "unenhanced_sommerfeld_coefficient_mJ_per_K2_per_mol_of_atoms": 2.69, "density_g_per_cm3": 6.38, "volume_Å3_per_atom": 28.59, "magnetic_order": "ferromagnetic", "kind_of_order_is_decided_in_this_method": false, "net_moment_μB_per_formula_unit": 0.6, "formation_energy_with_spin_orbit_eV_per_atom": -0.627, "band_gap_with_spin_orbit_eV": 0.0, "states_at_fermi_level_with_spin_orbit_per_eV_per_atom": 0.93, "dimensions_of_bonding": 3, "is_polar": false, "nearest_neighbours_Å": {"Sc–Au": 2.8, "Sr–Au": 3.38}, "neighbours": {"Sr": "5 Au (1 at 3.38 and 4 at 3.59 Å), 4 Sc at 3.65 Å and 4 Sr at 3.94 Å", "Sc": "4 Au at 2.80 Å, 4 Sc at 3.35 Å and 4 Sr at 3.65 Å [distorted cuboctahedron]", "Au": "4 Sc at 2.80 Å and 5 Sr (1 at 3.38 and 4 at 3.59 Å)"}, "lowest_mixture_of_other_formulas": [{"formula": "Sc2Au", "space_group": "Pnma", "share_of_atoms": 0.5, "formation_energy_eV_per_atom": -0.715, "structure_is_from": "the Materials Project"}, {"formula": "Sr2Au", "space_group": "Pbca", "share_of_atoms": 0.5, "formation_energy_eV_per_atom": -0.59, "structure_is_by_analogy": true}], "energy_above_that_mixture_meV_per_atom": 67}, "notes_on_the_results": {"notes": ["The magnetic order is undecided, since the lowest states are too close to rank with confidence. DFT often gives a metal weak moments that the real one lacks, so this one's may not be real.", "Spin–orbit coupling's change in the states at the Fermi level is so large that it may come from a sharp peak in the density of states, and is then unreliable.", "Spin–orbit coupling takes its largest spin moment from 0.17 to 0.11 μB."]}, "run_times": {"relaxation_and_ground_state": ["The learned potential PET-MAD, first guess at the structure, which DFT may not use (6 atoms): 10 s on 4 vCPUs (AMD EPYC).", "Our DFT code, r²SCAN single point, 9 runs: from 6 s (6 atoms, 192 k-points, light settings) to 48 s (12 atoms, 128 k-points, spin-polarised, light settings) on 4 vCPUs (AMD EPYC), summing to 3.5 min.", "Our DFT code, r²SCAN single point, 4 runs (12 atoms, spin-polarised): from 17 s (128 k-points, light settings) to 22 s (96 k-points, light settings) on 16 vCPUs (AMD EPYC), summing to 77 s.", "Our DFT code, r²SCAN relaxation (6 atoms, 216 k-points, spin-polarised, 4 steps): 11 s on 16 vCPUs (AMD EPYC).", "Our DFT code, r²SCAN single point with band energies (6 atoms, 512 k-points, bands at 144 k-points, spin-polarised): 16 s on 16 vCPUs (AMD EPYC).", "Our DFT code, r²SCAN single point with density of states (6 atoms, 108 k-points, 864-point k-mesh for the density of states, spin-polarised): 23 s on 4 vCPUs (AMD EPYC).", "Our DFT code, r²SCAN+SOC single point with density of states (6 atoms, 108 k-points, 864-point k-mesh for the density of states): 22 s on 16 vCPUs (AMD EPYC).", "Together these used 50 vCPU-minutes."]}}